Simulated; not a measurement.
{"material": "amorphous SiO₂/largely crystalline HfO₂ with an oxide layer of 75% Sm and 25% Zr", "family": "dipole layers between amorphous silica and largely crystalline hafnia", "design": {"dopant": "Zr", "codopant": "Sm", "share": 75}, "added_cations_1e14_per_cm2": {"Sm": 5.44, "Zr": 1.81}, "method": "Learned potentials made this structure. NEP89 quenched the two films, and PET-MAD relaxed them, and then, with every mass set to 25 u, melted the middle of the stack at 5000 K, held it at 3200 K for 4.5 ps, cooled it to 1400 K in 9 ps and then to 100 K, and relaxed it. r²SCAN in our DFT code at 500 eV (PAW, Γ point, dipole correction) then relaxed it for up to 12 steps, towards 0.12 eV/Å. Atoms tagged 0 stayed where the potentials put them, and those tagged 2 moved as one body. The undoped stacks' and crystalline oxides' values were calculated beforehand in our DFT code, with the same PAW files. A threshold shift is the vacuum step of a blank, which is the same stack with a layer of HfO₂, less this stack's. The learned potential is poor for open 4f shells, so it melted Y in place of Sm, and only the DFT relaxation tells the two apart. There Sm is trivalent, with its 4f electrons held in the core, so their levels are left out of the gap.", "check_against_measurements": "This method missed its check: for six elements, differences between mean shifts were 0.32 V off, where 0.25 was allowed and predicting no change gives 0.44. That supports a large change's direction, and not its size. The other quantities are unchecked. No measured shift was compared for Sm. No measured shift was compared for Zr.", "limits": "There is no silicon channel, gate metal or fixed charge, and the layer was put at the interface by hand. The potentials have no explicit long-range electrostatics. PET-MAD's energies favour large dipoles more than r²SCAN's do, so it probably exaggerates differences between layers. The slab's free faces can set its gap. The melt's height is fixed by an assumed volume for each oxide, which the added thickness mostly repeats.", "note": "This is one small glass. Its step scatters from glass to glass by 0.6 to 1.2 V, depending on the layer, so only the mean of many is a prediction. A state's shares are as our DFT code divides it among the atoms, and another division would give other shares.", "caution": "Some of these results are doubtful; see the notes after them.", "zero_of_the_shifts": "The blank only adds HfO₂ to HfO₂, which should shift nothing, yet its vacuum step lies 0.26 ± 0.05 V from that of the stack with no layer, for an unknown cause. So the zero of these shifts is unsure by about that much, and those from the blank were mostly more negative than the measured ones.", "threshold_shift_of_all_cells_V": {"mean": -0.406, "standard_error": 0.067, "cells": 128, "mean_from_the_stack_with_no_layer": -0.142}, "r2SCAN": {"vacuum_step_hafnia_less_silica_eV": -1.775, "slab_gap_eV": 3.875, "highest_filled_state_shares": {"Si": 0.04, "O": 0.94, "Hf": 0.0, "Sm": 0.01, "Zr": 0.0}, "lowest_empty_state_shares": {"Si": 0.0, "O": 0.39, "Hf": 0.61, "Sm": 0.0, "Zr": 0.0}, "threshold_shift_V": 0.149, "largest_force_left_eV_per_angstrom": 0.223, "dopants": {"Sm": {"effective_coordination_number": 5.59, "oxygen_bond_angstrom": 2.347, "share_of_its_oxygens_on_Si": 0.33, "share_of_its_oxygens_on_Hf": 0.63}, "Zr": {"effective_coordination_number": 5.44, "oxygen_bond_angstrom": 2.114, "share_of_its_oxygens_on_Si": 0.67, "share_of_its_oxygens_on_Hf": 0.42}}, "Si_O_Si_bridges": 41, "oxygens_on_one_Si": 14, "O_O_bonds": 0}, "structure_from_the_learned_potentials": {"cell_angstrom": [10.5, 10.5, 29.0], "elements": "Si Si O O Si O O Si O Si Si Si O O O O Si Si O O O O Si O O O O O Si O Si O O O O O Si O Si O Si O O O O O O O O O Si O Si Si Si Si O Si O O O O O Si Si O O O O O O Si O O O O O O Hf O O O O O Hf O O Hf O Hf O O Hf O O O Hf Hf O Hf Hf O O Hf O O O O Hf Hf O Hf Hf Hf O O O O Hf O O O O O O O Hf O Hf Hf O O Hf O O O O Hf Hf Hf O Hf O O O O Sm O O Sm Sm O O Zr O Sm O Sm O O O O Sm O Zr", "tags": "100111101110010111010010101001011010100111000111111010001110000100111010112212212112222221111121121222211212222121211112221111112122212121211122111111111111111111111", "positions_angstrom": [[9.058, 6.29, 15.09], [10.06, 7.42, 6.326], [2.42, 7.739, 7.465], [3.683, 7.91, 9.705], [1.778, 1.886, 14.795], [0.653, 3.485, 9.483], [5.842, 6.224, 9.781], [6.4, 3.985, 6.873], [6.375, 9.917, 12.939], [2.918, 1.049, 12.118], [8.939, 1.211, 11.86], [7.18, 6.887, 6.02], [9.618, 8.591, 7.378], [5.642, 4.902, 13.125], [2.889, 2.609, 8.389], [0.755, 9.402, 9.913], [0.342, 3.716, 11.073], [6.313, 4.632, 9.565], [6.654, 5.325, 5.93], [8.056, 3.966, 13.464], [2.307, 5.9, 5.669], [6.117, 7.909, 5.29], [7.124, 4.722, 12.427], [0.992, 3.598, 6.863], [4.716, 4.03, 9.784], [8.722, 7.001, 5.46], [9.711, 7.692, 11.252], [6.251, 1.048, 8.437], [8.091, 9.01, 7.743], [9.462, 4.92, 15.919], [3.432, 8.661, 8.315], [2.188, 0.92, 10.653], [3.916, 2.309, 12.215], [0.709, 1.144, 8.31], [7.02, 4.067, 10.899], [4.889, 4.062, 7.442], [9.352, 6.333, 12.043], [2.571, 5.163, 8.143], [4.986, 8.916, 5.914], [1.227, 8.696, 12.523], [1.594, 0.155, 9.324], [1.797, 1.171, 13.324], [0.806, 8.001, 5.422], [0.138, 6.085, 7.087], [6.625, 2.439, 6.292], [3.747, 10.122, 12.389], [7.784, 1.202, 10.694], [7.736, 6.196, 12.072], [9.976, 2.434, 11.581], [9.994, 5.088, 11.23], [4.612, 6.938, 10.608], [2.778, 10.134, 8.308], [0.133, 9.021, 11.397], [1.266, 2.675, 8.198], [3.678, 4.028, 8.509], [6.469, 0.862, 6.812], [5.181, 7.144, 16.936], [5.243, 9.604, 11.915], [8.351, 1.331, 13.351], [7.447, 4.266, 8.072], [7.717, 10.283, 6.756], [4.834, 8.659, 7.521], [3.55, 8.438, 5.228], [6.881, 0.283, 9.732], [1.484, 5.181, 6.918], [7.299, 7.582, 7.506], [1.698, 3.926, 11.952], [7.812, 9.533, 9.238], [9.371, 0.14, 15.464], [5.354, 0.035, 5.887], [5.552, 10.218, 10.459], [2.321, 7.546, 5.85], [5.548, 2.19, 18.297], [0.382, 2.936, 18.36], [3.802, 4.341, 23.721], [6.247, 7.835, 23.769], [7.973, 0.859, 20.026], [6.567, 6.083, 21.957], [7.684, 0.835, 22.236], [2.277, 8.538, 15.338], [3.846, 6.08, 21.76], [2.609, 7.76, 20.141], [6.322, 9.431, 16.566], [9.1, 9.583, 21.76], [7.684, 4.334, 22.243], [9.054, 7.836, 23.717], [3.801, 0.836, 23.712], [2.435, 7.832, 22.238], [6.242, 0.831, 23.762], [9.348, 2.439, 19.587], [5.727, 10.017, 18.978], [9.742, 7.644, 15.75], [9.377, 9.624, 19.67], [0.604, 2.965, 15.143], [9.048, 0.837, 23.713], [8.214, 9.547, 18.083], [1.357, 7.648, 18.505], [10.348, 6.083, 23.346], [10.438, 7.904, 19.936], [2.435, 4.334, 22.243], [5.1, 9.581, 23.34], [6.566, 2.585, 21.954], [1.32, 9.584, 21.958], [4.63, 2.34, 16.28], [2.729, 4.302, 20.145], [6.246, 4.33, 23.772], [0.438, 9.364, 17.763], [9.094, 2.588, 21.76], [5.098, 6.082, 23.348], [2.432, 0.835, 22.241], [3.845, 2.591, 21.762], [9.06, 6.281, 19.612], [7.687, 7.833, 22.242], [3.99, 2.793, 19.567], [1.316, 6.083, 21.951], [3.086, 0.852, 19.911], [6.704, 1.594, 15.913], [5.136, 7.611, 19.581], [4.151, 8.93, 16.179], [9.052, 4.341, 23.718], [3.848, 9.581, 21.756], [1.315, 2.584, 21.951], [0.059, 6.017, 18.302], [3.183, 2.751, 14.915], [8.346, 4.32, 19.95], [7.877, 7.935, 20.108], [4.043, 9.399, 19.697], [3.021, 9.099, 18.002], [10.347, 9.583, 23.347], [3.853, 5.998, 19.564], [0.997, 7.831, 23.768], [0.991, 0.835, 23.77], [5.097, 2.584, 23.347], [3.084, 2.723, 17.741], [0.995, 4.331, 23.768], [7.649, 6.303, 18.153], [3.804, 7.834, 23.711], [6.617, 8.072, 18.177], [10.346, 2.584, 23.345], [5.429, 6.051, 15.06], [5.201, 4.52, 19.396], [6.968, 0.707, 17.84], [6.571, 9.582, 21.949], [9.094, 6.085, 21.76], [9.807, 6.322, 13.612], [0.065, 0.746, 19.725], [8.863, 2.732, 14.961], [4.221, 0.421, 16.174], [5.062, 7.972, 11.796], [2.948, 7.674, 13.3], [6.865, 4.235, 17.986], [4.78, 7.959, 14.523], [1.521, 0.71, 15.915], [3.549, 4.283, 12.643], [3.436, 5.61, 14.226], [7.351, 10.248, 14.708], [7.42, 6.44, 15.042], [0.988, 4.46, 16.992], [3.596, 5.993, 11.457], [8.236, 2.408, 17.896], [9.707, 10.28, 11.816], [2.609, 6.097, 17.983], [1.592, 0.972, 18.11], [5.52, 4.284, 16.203], [0.317, 9.353, 15.709]]}, "structure_after_r2SCAN": {"cell_angstrom": [10.5, 10.5, 29.0], "elements": "Si Si O O Si O O Si O Si Si Si O O O O Si Si O O O O Si O O O O O Si O Si O O O O O Si O Si O Si O O O O O O O O O Si O Si Si Si Si O Si O O O O O Si Si O O O O O O Si O O O O O O Hf O O O O O Hf O O Hf O Hf O O Hf O O O Hf Hf O Hf Hf O O Hf O O O O Hf Hf O Hf Hf Hf O O O O Hf O O O O O O O Hf O Hf Hf O O Hf O O O O Hf Hf Hf O Hf O O O O Sm O O Sm Sm O O Zr O Sm O Sm O O O O Sm O Zr", "tags": "100111101110010111010010101001011010100111000111111010001110000100111010112212212112222221111121121222211212222121211112221111112122212121211122111111111111111111111", "positions_angstrom": [[9.206, 6.512, 14.9], [10.06, 7.42, 6.326], [2.42, 7.739, 7.465], [3.67, 7.935, 9.715], [2.144, 2.048, 14.468], [0.669, 3.484, 9.462], [5.85, 6.24, 9.676], [6.4, 3.985, 6.873], [6.397, 9.912, 12.965], [3.168, 1.122, 11.905], [8.934, 1.299, 11.772], [7.18, 6.887, 6.02], [9.618, 8.591, 7.378], [5.785, 5.068, 12.924], [2.889, 2.609, 8.389], [0.919, 9.573, 10.175], [0.485, 3.694, 11.053], [6.338, 4.653, 9.495], [6.654, 5.325, 5.93], [8.225, 4.122, 13.304], [2.307, 5.9, 5.669], [6.117, 7.909, 5.29], [7.286, 4.854, 12.278], [0.992, 3.598, 6.863], [4.738, 4.051, 9.777], [8.722, 7.001, 5.46], [10.085, 7.708, 11.252], [6.251, 1.048, 8.437], [8.091, 9.01, 7.743], [9.582, 5.172, 15.777], [3.432, 8.661, 8.315], [2.408, 1.091, 10.48], [4.244, 2.31, 11.992], [0.709, 1.144, 8.31], [7.121, 4.147, 10.798], [4.889, 4.062, 7.442], [9.568, 6.349, 11.949], [2.571, 5.163, 8.143], [4.986, 8.916, 5.914], [1.068, 9.035, 12.964], [1.667, 0.232, 9.328], [1.999, 1.352, 13.013], [0.806, 8.001, 5.422], [0.138, 6.085, 7.087], [6.625, 2.439, 6.292], [3.798, 10.107, 12.25], [7.899, 1.314, 10.517], [7.95, 6.313, 11.896], [10.115, 2.415, 11.594], [10.17, 5.082, 11.172], [4.653, 6.946, 10.545], [2.778, 10.134, 8.308], [0.182, 9.172, 11.581], [1.266, 2.675, 8.198], [3.678, 4.028, 8.509], [6.469, 0.862, 6.812], [5.575, 7.187, 16.781], [5.331, 9.588, 11.884], [8.245, 1.471, 13.186], [7.447, 4.266, 8.072], [7.717, 10.283, 6.756], [4.834, 8.659, 7.521], [3.55, 8.438, 5.228], [6.944, 0.314, 9.698], [1.484, 5.181, 6.918], [7.299, 7.582, 7.506], [1.885, 3.887, 11.861], [7.851, 9.535, 9.24], [9.892, 0.5, 15.035], [5.354, 0.035, 5.887], [5.648, 10.26, 10.463], [2.321, 7.546, 5.85], [6.062, 2.435, 17.889], [0.979, 3.264, 17.989], [4.468, 4.654, 23.256], [6.914, 8.148, 23.304], [8.557, 1.166, 19.558], [7.233, 6.396, 21.492], [8.35, 1.149, 21.772], [2.475, 8.398, 15.438], [4.513, 6.393, 21.296], [3.213, 8.048, 19.655], [6.596, 9.467, 16.232], [9.767, 9.896, 21.295], [8.351, 4.648, 21.778], [9.721, 8.149, 23.253], [4.467, 1.149, 23.247], [3.102, 8.146, 21.774], [6.909, 1.144, 23.297], [9.951, 2.754, 19.134], [6.305, 10.322, 18.643], [9.685, 8.072, 15.279], [9.968, 9.872, 19.138], [1.029, 3.156, 14.868], [9.715, 1.151, 23.248], [8.696, 9.827, 17.574], [1.94, 7.965, 17.968], [11.015, 6.396, 22.881], [11.067, 8.184, 19.474], [3.102, 4.648, 21.778], [5.767, 9.894, 22.876], [7.232, 2.899, 21.49], [1.987, 9.897, 21.494], [5.134, 2.437, 15.894], [3.349, 4.658, 19.68], [6.912, 4.644, 23.308], [0.828, 9.628, 17.351], [9.761, 2.902, 21.296], [5.764, 6.395, 22.884], [3.099, 1.148, 21.776], [4.512, 2.904, 21.297], [9.704, 6.588, 19.14], [8.354, 8.146, 21.777], [4.57, 3.135, 19.124], [1.983, 6.396, 21.487], [3.68, 1.168, 19.537], [7.145, 1.659, 15.655], [5.737, 7.959, 19.287], [4.567, 9.108, 15.894], [9.719, 4.654, 23.254], [4.515, 9.894, 21.291], [1.982, 2.897, 21.486], [0.606, 6.388, 17.726], [3.582, 2.879, 14.51], [8.983, 4.632, 19.492], [8.519, 8.264, 19.655], [4.611, 9.725, 19.302], [3.504, 9.508, 17.643], [11.014, 9.896, 22.883], [4.498, 6.331, 19.015], [1.664, 8.144, 23.304], [1.658, 1.148, 23.305], [5.764, 2.897, 22.882], [3.632, 2.989, 17.301], [1.662, 4.644, 23.304], [8.261, 6.663, 17.75], [4.471, 8.147, 23.246], [7.139, 8.337, 17.859], [11.013, 2.897, 22.88], [5.6, 6.138, 14.848], [5.806, 4.814, 18.908], [7.537, 1.025, 17.564], [7.238, 9.895, 21.484], [9.761, 6.399, 21.295], [10.063, 6.342, 13.496], [0.609, 1.032, 19.329], [9.208, 2.804, 14.758], [4.592, 0.558, 15.686], [5.182, 7.966, 11.699], [2.961, 7.614, 13.208], [7.518, 4.588, 17.388], [4.858, 7.975, 14.282], [1.985, 0.797, 15.487], [3.755, 4.227, 12.543], [3.539, 5.586, 14.175], [7.906, 10.029, 14.469], [7.571, 6.605, 14.776], [1.672, 4.755, 16.524], [3.64, 6.016, 11.413], [8.849, 2.672, 17.421], [9.528, 10.264, 11.856], [3.162, 6.367, 17.526], [2.155, 1.176, 17.706], [5.908, 4.363, 15.773], [0.686, 9.549, 15.186]]}, "notes_on_the_results": {"known_limit": "Where our DFT code holds a lanthanide's 4f shell in the core, it uses pslibrary's PAW files with an added f projector. That projector was set by agreement with VASP, so a repeat in VASP isn't wholly independent. "}, "run_times": ["melt and quench of 2 cells with the learned potential PET-MAD, 64 runs (165 atoms): 2,221 to 6,675 s each on 4 vCPUs (AMD EPYC, Intel Xeon).", "r²SCAN relaxation in our DFT code, 128 runs (165 atoms): 161 to 1,222 s each on 16 vCPUs (AMD EPYC, Intel Xeon).", "HSE06 single point in our DFT code, 4 runs (165 atoms): 526 to 1,057 s each on 16 vCPUs (AMD EPYC, Intel Xeon)."]}